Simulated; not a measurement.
{"formula": "Na3Mn2Te4", "space_group": "C2/c", "property": "orbital make-up of the electronic states", "method": {"name": "r²SCAN+rVV10, with Löwdin's projections of the states", "program": "our DFT code", "known_error": "In our tests on 61 crystals, our DFT code and VASP agreed within 0.05 eV on a centre and 1 point on a share nine times in ten, but another choice of orbitals often changes a share by 10 to 60% of itself, and typically moves a centre by 0.1 eV, or by 0.3 for an early metal's d and 0.7 for a metal's p."}, "notes": ["Our DFT code projects the states on free atoms' orbitals, made orthogonal by Löwdin's method, and our own script averages over energy, so counts and shares are approximate.", "A shell's centre is the mean energy of the middle 80% of its filled states, over all its element's atoms, and its marks are the means around their 10% and 90% points. Its count includes its share of the bonds, so a formally empty shell has one too.", "Energies are from the Fermi level, and states are counted down to −12 eV, or −17 for Te 5s and Te 5p. A shell may have gaps between its marks, so its centre is a mean and needn't be a level. Weight in a distant band can pull a mark far out, and the centre too.", "Densities of states are of both spins, and are converged to about 5%, except beside narrow peaks and in dips. Those at the Fermi level are averaged over about 0.1 eV, so beside a steep edge they take in its tail.", "The rest of the states lies in shells that aren't named, such as most elements' outer s, or in no orbital, as between the atoms. Most metals' empty p shells aren't projected on, so their neighbours' counts and shares take in part of that weight.", "These states are calculated without spin–orbit coupling, which would split Te 5p.", "The remaining notes are on the crystal's structure and ground state.", "r²SCAN+rVV10 can give a metal moments that are too large, or that the real one lacks, and can choose the wrong order."], "caution": "The crystal's structure or ground state is in some doubt; see the notes after the results.", "values": {"filled_shells": {"Mn 3d": {"electrons_per_atom": 5.4, "centre_eV": -3.13, "lower_mark_eV": -3.9, "upper_mark_eV": -1.2}, "Te 5s": {"electrons_per_atom": 1.8, "centre_eV": -10.65, "lower_mark_eV": -11.1, "upper_mark_eV": -9.2}, "Te 5p": {"electrons_per_atom": 5.0, "centre_eV": -2.09, "lower_mark_eV": -3.8, "upper_mark_eV": -0.7}}, "states_at_the_fermi_level_per_eV_per_atom": 0.1, "mean_states_per_eV_per_atom_in_ranges_from_the_fermi_level": {"−1.5 to 0 eV": 0.67, "−0.3 to 0 eV": 0.14, "0 to 0.3 eV": 0.15, "0 to 1.5 eV": 0.074}, "shares_at_the_fermi_level_percent": {"Te 5p": 75, "Mn 3d": 18, "Te 5s": 1, "the rest": 5}, "states_at_the_fermi_level_per_eV_per_atom_of_its_element": {"Mn 3d": 0.086, "Te 5s": 0.003, "Te 5p": 0.18}}, "structure": {"cell": {"a": 14.192, "b": 11.022, "c": 6.729, "beta": 93.49}, "sites": [["Na", "4e", 0, 0.1082, 0.25], ["Na", "8f", 0.1216, 0.3722, 0.9824], ["Mn", "8f", 0.2084, 0.1322, 0.5711], ["Te", "8f", 0.1085, 0.3343, 0.4882], ["Te", "8f", 0.1532, 0.0857, 0.9367]], "relaxed_in": "r²SCAN+rVV10", "starting_structure": "a calculated one from the Alexandria database"}, "ground_state": {"method": "r²SCAN+rVV10", "program": "our DFT code", "energy_above_hull_meV_per_atom": 36, "magnetic_order": "antiferromagnetic"}, "notes_on_the_results": {"notes": ["Within 1.5 eV of the Fermi level the density of states, per eV and atom and averaged over about 0.1 eV, is highest (1.05) at −1.35 eV. Within 1.5 eV of the Fermi level it is lowest (0.000) at +1.15 eV.", "The remaining notes are on the crystal's structure and ground state.", "The ground state's bands, in r²SCAN+rVV10, touch or overlap only slightly, and that functional can close a real gap."]}, "run_times": {"this_property": ["Our DFT code, r²SCAN+rVV10 single point with density of states (18 atoms, 96 k-points, 640-point k-mesh for the density of states, spin-polarised): 9.3 min on 16 vCPUs (Intel Xeon)."]}}